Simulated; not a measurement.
{"material": "amorphous SiO₂/largely crystalline HfO₂ with an oxide layer of 75% Ti and 25% Pr", "family": "dipole layers between amorphous silica and largely crystalline hafnia", "design": {"dopant": "Ti", "codopant": "Pr", "share": 25}, "added_cations_1e14_per_cm2": {"Pr": 1.81, "Ti": 5.44}, "method": "Learned potentials made this structure. NEP89 quenched the two films, and PET-MAD relaxed them, and then, with every mass set to 25 u, melted the middle of the stack at 5000 K, held it at 3200 K for 4.5 ps, cooled it to 1400 K in 9 ps and then to 100 K, and relaxed it. r²SCAN in our DFT code at 500 eV (PAW, Γ point, dipole correction) then relaxed it for up to 12 steps, towards 0.12 eV/Å. Atoms tagged 0 stayed where the potentials put them, and those tagged 2 moved as one body. The undoped stacks' and crystalline oxides' values were calculated beforehand in our DFT code, with the same PAW files. A threshold shift is the vacuum step of a blank, which is the same stack with a layer of HfO₂, less this stack's. The learned potential is poor for open 4f shells, so it melted La in place of Pr, and only the DFT relaxation tells the two apart. There Pr is trivalent, with its 4f electrons held in the core, so their levels are left out of the gap.", "check_against_measurements": "This method missed its check: for six elements, differences between mean shifts were 0.32 V off, where 0.25 was allowed and predicting no change gives 0.44. That supports a large change's direction, and not its size. The other quantities are unchecked. No measured shift was compared for Pr. Measured with Ti alone, in other stacks: about +0.25 V for 1 nm of its oxide (Maeng et al., Applied Physics Letters 96, 082905, 2010).", "limits": "There is no silicon channel, gate metal or fixed charge, and the layer was put at the interface by hand. The potentials have no explicit long-range electrostatics. PET-MAD's energies favour large dipoles more than r²SCAN's do, so it probably exaggerates differences between layers. The slab's free faces can set its gap. The melt's height is fixed by an assumed volume for each oxide, which the added thickness mostly repeats.", "note": "This is one small glass. Its step scatters from glass to glass by 0.6 to 1.2 V, depending on the layer, so only the mean of many is a prediction. A state's shares are as our DFT code divides it among the atoms, and another division would give other shares.", "caution": "Some of these results are doubtful; see the notes after them.", "zero_of_the_shifts": "The blank only adds HfO₂ to HfO₂, which should shift nothing, yet its vacuum step lies 0.26 ± 0.05 V from that of the stack with no layer, for an unknown cause. So the zero of these shifts is unsure by about that much, and those from the blank were mostly more negative than the measured ones. This layer's mean shift is negative from the blank and positive from the stack with no layer, so the calculation doesn't show which way it moves a threshold.", "threshold_shift_of_all_cells_V": {"mean": -0.144, "standard_error": 0.068, "cells": 127, "mean_from_the_stack_with_no_layer": 0.122}, "r2SCAN": {"vacuum_step_hafnia_less_silica_eV": -2.108, "slab_gap_eV": 2.638, "highest_filled_state_shares": {"O": 0.96, "Si": 0.03, "Hf": 0.0, "Ti": 0.0, "Pr": 0.01}, "lowest_empty_state_shares": {"O": 0.2, "Si": 0.0, "Hf": 0.03, "Ti": 0.77, "Pr": 0.01}, "threshold_shift_V": 0.5, "largest_force_left_eV_per_angstrom": 0.26, "dopants": {"Pr": {"effective_coordination_number": 4.86, "oxygen_bond_angstrom": 2.441, "share_of_its_oxygens_on_Si": 0.69, "share_of_its_oxygens_on_Hf": 0.31}, "Ti": {"effective_coordination_number": 4.69, "oxygen_bond_angstrom": 1.9, "share_of_its_oxygens_on_Si": 0.36, "share_of_its_oxygens_on_Hf": 0.64}}, "Si_O_Si_bridges": 41, "oxygens_on_one_Si": 14, "O_O_bonds": 0}, "structure_from_the_learned_potentials": {"cell_angstrom": [10.5, 10.5, 29.0], "elements": "O O O Si O Si O Si O O O Si Si O Si O Si O O Si O O O Si Si O O O Si Si O Si O Si O Si O Si O Si O O Si O Si O O O O Si O O O O O O O O O O Si O Si O Si O O O O O Si O Hf Hf O Hf O O O O O O Hf O Hf Hf O Hf O Hf O O O O O Hf Hf Hf O O Hf O Hf O O O O Hf Hf O O O Hf O O O Hf O O Hf O O O Hf O O O O O O Hf O Hf O O O Hf O O Hf O O Hf O O O O Ti O O O O O Ti O O Ti Ti Pr O O O O O Pr Ti Ti", "tags": "11101001101000111110100100000011100101010110010010110101001111001000111022211212212212111122111211121212112121212212112221222121211121221212122111111111111111111111111", "positions_angstrom": [[2.34, 6.108, 9.887], [5.191, 2.504, 13.737], [5.066, 10.472, 9.79], [3.048, 6.274, 8.463], [5.398, 5.434, 9.624], [3.704, 4.766, 5.998], [3.866, 1.414, 7.508], [3.234, 10.083, 11.49], [10.366, 9.265, 13.889], [5.513, 8.206, 5.383], [6.585, 5.125, 11.95], [8.765, 9.824, 6.316], [5.03, 0.634, 8.325], [2.208, 0.648, 5.559], [1.296, 10.111, 13.841], [10.463, 6.379, 14.756], [5.563, 6.919, 8.98], [0.944, 1.146, 13.607], [8.367, 1.426, 9.892], [8.962, 6.721, 6.507], [3.901, 5.3, 11.811], [8.94, 5.704, 7.787], [10.147, 10.12, 5.471], [2.427, 5.148, 11.158], [7.987, 1.631, 8.302], [7.657, 6.452, 5.536], [0.04, 3.918, 8.944], [5.44, 9.821, 7.434], [5.764, 9.775, 5.827], [8.961, 4.293, 8.583], [2.051, 9.498, 12.494], [5.802, 9.29, 10.67], [1.042, 1.454, 9.151], [3.611, 1.467, 5.908], [2.461, 5.691, 5.395], [5.268, 4.757, 11.118], [8.666, 0.412, 7.506], [8.161, 4.76, 11.614], [1.766, 6.825, 7.642], [1.126, 10.294, 9.178], [6.324, 6.992, 7.58], [8.164, 4.374, 9.988], [5.033, 2.031, 12.213], [6.371, 1.542, 8.375], [6.106, 6.777, 5.975], [0.068, 2.539, 11.291], [8.414, 3.063, 7.653], [5.112, 5.533, 5.572], [2.546, 10.041, 10.006], [1.471, 6.856, 6.033], [6.234, 7.874, 10.047], [0.035, 9.442, 10.003], [4.819, 0.511, 5.231], [2.14, 3.666, 10.54], [8.879, 8.308, 6.912], [5.001, 3.167, 11.036], [3.632, 4.993, 7.618], [3.628, 3.132, 5.585], [1.396, 5.824, 12.233], [8.476, 3.476, 12.571], [7.81, 0.75, 11.268], [7.335, 9.693, 11.064], [1.202, 9.896, 5.978], [1.726, 8.403, 5.498], [9.888, 3.582, 15.289], [1.096, 9.805, 7.582], [4.09, 7.516, 8.661], [7.354, 10.024, 5.499], [9.033, 6.113, 11.766], [3.732, 1.053, 11.982], [0.834, 2.873, 9.924], [10.402, 6.494, 5.765], [4.09, 9.454, 23.335], [9.347, 9.45, 23.347], [5.237, 0.701, 23.769], [3.073, 9.419, 19.656], [4.242, 7.756, 19.711], [0.311, 2.449, 21.95], [4.381, 9.643, 17.936], [5.562, 5.953, 21.95], [5.233, 4.204, 23.764], [1.702, 7.707, 19.895], [4.086, 5.951, 23.334], [8.093, 2.45, 21.764], [3.814, 5.668, 16.49], [1.428, 0.701, 22.232], [9.42, 0.844, 20.06], [0.376, 7.988, 18.176], [4.544, 2.173, 18.157], [8.385, 6.076, 19.518], [0.314, 9.451, 21.952], [8.088, 5.953, 21.763], [9.289, 2.129, 14.939], [4.298, 0.592, 20.009], [6.95, 4.271, 19.809], [1.423, 7.7, 22.228], [3.119, 2.362, 19.671], [0.562, 4.152, 18.333], [6.936, 7.678, 20.068], [2.797, 0.706, 23.707], [0.386, 0.864, 18.629], [10.49, 7.696, 23.762], [3.312, 5.812, 19.698], [5.232, 7.702, 23.765], [1.996, 7.511, 16.849], [6.916, 2.308, 18.051], [8.051, 0.702, 23.725], [5.74, 7.82, 18.273], [4.087, 2.451, 23.337], [1.82, 9.717, 17.998], [2.836, 5.948, 21.745], [8.938, 0.691, 12.414], [1.424, 4.199, 22.23], [2.842, 9.462, 21.747], [9.792, 9.739, 18.266], [5.568, 9.454, 21.955], [8.314, 2.573, 19.591], [5.274, 4.213, 16.559], [2.793, 4.203, 23.703], [9.345, 2.447, 23.346], [0.308, 5.948, 21.946], [1.717, 0.656, 20.152], [8.047, 7.702, 23.72], [6.678, 4.202, 22.246], [10.49, 4.198, 23.764], [2.46, 5.236, 17.939], [2.84, 2.449, 21.746], [9.478, 4.321, 19.732], [2.794, 7.703, 23.697], [1.762, 2.378, 18.223], [8.322, 9.541, 19.676], [7.889, 7.706, 14.773], [9.342, 5.948, 23.346], [6.85, 9.62, 18.251], [8.047, 4.201, 23.72], [8.097, 9.459, 21.764], [8.808, 6.46, 16.042], [10.494, 0.698, 23.767], [9.739, 2.454, 18.11], [6.682, 0.703, 22.249], [6.891, 0.778, 20.119], [5.567, 2.452, 21.956], [6.677, 7.702, 22.247], [4.314, 4.003, 19.857], [10.046, 6.049, 17.921], [2.293, 9.759, 15.119], [9.464, 7.778, 19.749], [5.592, 3.816, 18.365], [0.525, 3.986, 16.331], [4.546, 9.087, 11.696], [7.661, 0.032, 15.386], [7.458, 6.612, 17.71], [8.527, 4.462, 15.599], [9.97, 2.155, 12.91], [6.452, 1.315, 11.898], [9.694, 8.268, 16.444], [3.018, 8.91, 16.56], [5.653, 0.67, 18.692], [10.167, 8.007, 11.696], [4.547, 7.587, 16.459], [2.831, 5.405, 14.836], [0.246, 3.82, 13.876], [1.753, 4.221, 20.119], [4.976, 5.822, 18.415], [6.934, 2.364, 15.144], [8.79, 9.239, 15.085], [1.202, 5.391, 14.042]]}, "structure_after_r2SCAN": {"cell_angstrom": [10.5, 10.5, 29.0], "elements": "O O O Si O Si O Si O O O Si Si O Si O Si O O Si O O O Si Si O O O Si Si O Si O Si O Si O Si O Si O O Si O Si O O O O Si O O O O O O O O O O Si O Si O Si O O O O O Si O Hf Hf O Hf O O O O O O Hf O Hf Hf O Hf O Hf O O O O O Hf Hf Hf O O Hf O Hf O O O O Hf Hf O O O Hf O O O Hf O O Hf O O O Hf O O O O O O Hf O Hf O O O Hf O O Hf O O Hf O O O O Ti O O O O O Ti O O Ti Ti Pr O O O O O Pr Ti Ti", "tags": "11101001101000111110100100000011100101010110010010110101001111001000111022211212212212111122111211121212112121212212112221222121211121221212122111111111111111111111111", "positions_angstrom": [[2.338, 6.028, 9.856], [5.01, 2.802, 13.536], [5.119, 10.495, 9.812], [3.048, 6.274, 8.463], [5.387, 5.496, 9.603], [3.704, 4.766, 5.998], [3.866, 1.414, 7.508], [3.324, 10.136, 11.292], [10.498, 9.668, 13.664], [5.513, 8.206, 5.383], [6.494, 5.214, 11.927], [8.765, 9.824, 6.316], [5.03, 0.634, 8.325], [2.208, 0.648, 5.559], [1.377, 10.496, 13.486], [10.494, 6.985, 14.318], [5.573, 6.971, 8.973], [1.005, 1.536, 13.268], [8.341, 1.399, 9.912], [8.962, 6.721, 6.507], [3.859, 5.271, 11.807], [8.94, 5.704, 7.787], [10.147, 10.12, 5.471], [2.382, 5.144, 11.17], [7.987, 1.631, 8.302], [7.657, 6.452, 5.536], [0.04, 3.918, 8.944], [5.44, 9.821, 7.434], [5.764, 9.775, 5.827], [8.961, 4.293, 8.583], [2.077, 9.665, 12.266], [5.857, 9.312, 10.696], [1.005, 1.44, 9.269], [3.611, 1.467, 5.908], [2.461, 5.691, 5.395], [5.216, 4.793, 11.056], [8.666, 0.412, 7.506], [8.073, 4.866, 11.584], [1.766, 6.825, 7.642], [1.137, 10.275, 9.173], [6.324, 6.992, 7.58], [8.145, 4.39, 9.991], [4.978, 2.148, 12.078], [6.371, 1.542, 8.375], [6.106, 6.777, 5.975], [-0.241, 2.732, 11.201], [8.414, 3.063, 7.653], [5.112, 5.533, 5.572], [2.651, 10.045, 9.81], [1.471, 6.856, 6.033], [6.297, 7.944, 9.997], [0.1, 9.429, 10.049], [4.819, 0.511, 5.231], [2.032, 3.631, 10.681], [8.879, 8.308, 6.912], [5.002, 3.211, 10.833], [3.632, 4.993, 7.618], [3.628, 3.132, 5.585], [1.384, 5.969, 12.162], [8.267, 3.617, 12.662], [7.787, 0.826, 11.332], [7.332, 9.756, 11.213], [1.202, 9.896, 5.978], [1.726, 8.403, 5.498], [9.857, 4.089, 15.102], [1.096, 9.805, 7.582], [4.09, 7.516, 8.661], [7.354, 10.024, 5.499], [8.965, 6.173, 11.761], [3.746, 1.112, 11.826], [0.761, 2.882, 9.959], [10.402, 6.494, 5.765], [4.111, 10.325, 22.88], [9.368, 10.32, 22.892], [5.258, 1.572, 23.314], [3.071, 10.257, 19.207], [4.275, 8.617, 19.274], [0.332, 3.32, 21.496], [4.429, 10.487, 17.525], [5.583, 6.824, 21.495], [5.254, 5.075, 23.31], [1.725, 8.575, 19.455], [4.107, 6.822, 22.88], [8.114, 3.321, 21.31], [3.921, 6.5, 16.09], [1.449, 1.572, 21.778], [9.468, 1.712, 19.574], [0.369, 8.84, 17.643], [4.587, 3.015, 17.734], [8.422, 6.928, 19.065], [0.334, 10.322, 21.497], [8.109, 6.824, 21.309], [9.387, 2.56, 14.98], [4.323, 1.441, 19.584], [6.991, 5.122, 19.387], [1.444, 8.571, 21.774], [3.157, 3.213, 19.22], [0.62, 5.036, 17.932], [6.979, 8.517, 19.625], [2.818, 1.577, 23.253], [0.422, 1.724, 18.136], [10.511, 8.567, 23.308], [3.352, 6.683, 19.257], [5.253, 8.573, 23.311], [2.061, 8.312, 16.448], [6.966, 3.147, 17.624], [8.072, 1.573, 23.271], [5.798, 8.659, 17.854], [4.108, 3.322, 22.882], [1.848, 10.556, 17.536], [2.857, 6.819, 21.291], [8.848, 0.861, 12.577], [1.445, 5.07, 21.775], [2.862, 10.333, 21.293], [9.815, 10.609, 17.763], [5.589, 10.325, 21.501], [8.36, 3.445, 19.14], [5.358, 5.042, 16.155], [2.814, 5.074, 23.249], [9.366, 3.318, 22.892], [0.329, 6.819, 21.492], [1.731, 1.517, 19.686], [8.068, 8.573, 23.266], [6.699, 5.073, 21.792], [10.511, 5.069, 23.31], [2.524, 6.065, 17.506], [2.861, 3.32, 21.292], [9.525, 5.19, 19.329], [2.815, 8.574, 23.243], [1.806, 3.247, 17.775], [8.381, 10.405, 19.212], [7.951, 8.345, 14.205], [9.363, 6.818, 22.891], [6.887, 10.464, 17.845], [8.068, 5.072, 23.266], [8.118, 10.33, 21.31], [8.811, 7.169, 15.568], [10.515, 1.57, 23.313], [9.798, 3.37, 17.667], [6.703, 1.574, 21.795], [6.934, 1.644, 19.68], [5.588, 3.323, 21.502], [6.698, 8.574, 21.792], [4.342, 4.851, 19.426], [10.094, 6.855, 17.454], [2.486, 10.446, 14.698], [9.498, 8.637, 19.248], [5.642, 4.657, 17.946], [0.625, 4.801, 15.861], [4.562, 9.095, 11.666], [7.492, 0.626, 15.029], [7.483, 7.408, 17.261], [8.556, 5.059, 15.338], [9.928, 2.445, 12.888], [6.436, 1.453, 11.921], [9.583, 8.999, 16.005], [3.129, 9.686, 16.169], [5.677, 1.512, 18.277], [10.298, 7.988, 11.809], [4.649, 8.406, 16.04], [2.89, 6.036, 14.532], [0.116, 4.198, 13.618], [1.779, 5.091, 19.678], [5.027, 6.666, 18.011], [6.925, 2.99, 14.706], [8.699, 9.979, 14.521], [1.194, 5.727, 14.025]]}, "notes_on_the_results": {"known_limit": "Where our DFT code holds a lanthanide's 4f shell in the core, it uses pslibrary's PAW files with an added f projector. That projector was set by agreement with VASP, so a repeat in VASP isn't wholly independent. "}, "run_times": ["melt and quench of 2 cells with the learned potential PET-MAD, 64 runs (167 atoms): 2,218 to 6,392 s each on 4 vCPUs (AMD EPYC, Intel Xeon).", "r²SCAN relaxation in our DFT code, 128 runs (167 atoms): 130 to 1,013 s each on 16 vCPUs (AMD EPYC, Intel Xeon).", "HSE06 single point in our DFT code, 4 runs (167 atoms): 500 to 757 s each on 16 vCPUs (AMD EPYC)."]}